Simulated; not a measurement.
{"material": "amorphous SiO₂/largely crystalline HfO₂ with an oxide layer of 75% Tc and 25% Zr", "family": "dipole layers between amorphous silica and largely crystalline hafnia", "design": {"dopant": "Tc", "codopant": "Zr", "share": 25}, "added_cations_1e14_per_cm2": {"Tc": 5.44, "Zr": 1.81}, "method": "Learned potentials made this structure. NEP89 quenched the two films, and PET-MAD relaxed them, and then, with every mass set to 25 u, melted the middle of the stack at 5000 K, held it at 3200 K for 4.5 ps, cooled it to 1400 K in 9 ps and then to 100 K, and relaxed it. r²SCAN at 500 eV (PAW, Γ point, dipole correction) then relaxed it for up to 12 steps, towards 0.12 eV/Å. Atoms tagged 0 stayed where the potentials put them, and those tagged 2 moved as one body. The undoped stacks' and crystalline oxides' values were calculated beforehand in the DFT code, with the same PAW files. A threshold shift is the vacuum step of a blank, which is the same stack with a layer of HfO₂, less this stack's. In trials with Tc alone, no chain of bonds joined the silica to the hafnia in 8 of 11 cells. The shift of such a cell is that of two separate faces with the oxide between them, and not of a bonded gate stack.", "check_against_measurements": "This method missed its check: for six elements, differences between mean shifts were 0.32 V off, where 0.25 was allowed and predicting no change gives 0.44. That supports a large change's direction, and not its size. The other quantities are unchecked. No measured shift was compared for Tc. No measured shift was compared for Zr.", "limits": "There is no silicon channel, gate metal or fixed charge, and the layer was put at the interface by hand. The potentials have no explicit long-range electrostatics. PET-MAD's energies favour large dipoles more than r²SCAN's do, so it probably exaggerates differences between layers. The slab's free faces can set its gap. The melt's height is fixed by an assumed volume for each oxide, which the added thickness mostly repeats.", "note": "This is one small glass. Its step scatters from glass to glass by 0.6 to 1.2 V, depending on the layer, so only the mean of many is a prediction. A state's shares are as the DFT code divides it among the atoms, and another division would give other shares.", "zero_of_the_shifts": "The blank only adds HfO₂ to HfO₂, which should shift nothing, yet its vacuum step lies 0.26 ± 0.05 V from that of the stack with no layer, for an unknown cause. So the zero of these shifts is unsure by about that much, and those from the blank were mostly more negative than the measured ones. This layer's mean shift is negative from the blank and positive from the stack with no layer, so the calculation doesn't show which way it moves a threshold.", "left_out_of_the_mean_because": "the gap was under 0.2 eV", "r2SCAN": {"vacuum_step_hafnia_less_silica_eV": -0.789, "slab_gap_eV": 0.035, "highest_filled_state_shares": {"Si": 0.05, "O": 0.95, "Hf": 0.0, "Tc": 0.0, "Zr": 0.0}, "lowest_empty_state_shares": {"Si": 0.02, "O": 0.47, "Hf": 0.0, "Tc": 0.51, "Zr": 0.0}, "threshold_shift_V": -1.124, "largest_force_left_eV_per_angstrom": 0.118, "dopants": {"Tc": {"effective_coordination_number": 3.85, "oxygen_bond_angstrom": 1.712, "share_of_its_oxygens_on_Si": 0.17, "share_of_its_oxygens_on_Hf": 0.17}, "Zr": {"effective_coordination_number": 4.97, "oxygen_bond_angstrom": 2.044, "share_of_its_oxygens_on_Si": 0.0, "share_of_its_oxygens_on_Hf": 0.67}}, "Si_O_Si_bridges": 45, "oxygens_on_one_Si": 6, "O_O_bonds": 0}, "structure_from_the_learned_potentials": {"cell_angstrom": [10.5, 10.5, 32.0], "elements": "Si Si O O O O Si Si O Si Si Si O O Si O O O O O Si Si Si O Si Si O O Si Si O Si O O O O O Si Si O O O O O O O O O O O Si O Si O O O Si O O O Si O O O O O O O O Si Si O O O O O O O O Hf Hf O Hf Hf O O Hf O O Hf Hf O O O Hf O O O O O O O Hf O O Hf Hf Hf Hf O O Hf Hf O O O Hf Hf O O O O O O Hf O O Hf Hf O O O O Hf O O Hf O O O Hf O Hf O Tc O O O O O O O O O Tc Tc O Zr O O O O Tc O O Tc O O Tc O O O O O O O Zr", "tags": "010100010111011111010101011000001110111100011011101101011010000110011010122222112222222112211212121211111112222112212221112122121212211111221111111111111111111111111111111111111", "positions_angstrom": [[0.085, 1.847, 6.552], [0.949, 8.003, 9.494], [5.733, 1.923, 9.215], [1.473, 2.288, 11.563], [9.48, 2.924, 5.921], [9.494, 8.159, 6.492], [8.336, 3.964, 6.548], [1.093, 8.443, 12.67], [6.788, 7.422, 6.263], [3.087, 2.217, 11.438], [6.857, 1.708, 10.464], [3.542, 10.015, 12.546], [6.843, 3.628, 5.974], [3.448, 6.082, 11.611], [4.614, 7.25, 11.452], [3.575, 3.093, 10.18], [5.972, 6.66, 12.046], [10.279, 8.563, 13.541], [8.656, 5.58, 6.444], [7.898, 7.738, 13.458], [0.212, 9.227, 6.843], [0.526, 3.084, 12.614], [4.4, 2.756, 8.82], [8.053, 2.421, 13.771], [8.275, 7.118, 6.924], [9.046, 6.087, 9.631], [0.963, 8.495, 11.05], [4.267, 8.167, 5.481], [3.259, 9.254, 6.231], [3.869, 7.798, 8.6], [1.657, 8.867, 6.12], [5.261, 3.991, 6.234], [4.206, 5.974, 18.986], [8.423, 6.53, 11.07], [1.703, 7.041, 13.205], [4.216, 2.88, 5.609], [4.228, 8.598, 12.277], [9.192, 1.42, 14.337], [7.538, 6.525, 12.429], [1.414, 4.448, 12.901], [1.594, 2.156, 6.003], [10.28, 0.24, 6.356], [2.362, 7.375, 9.027], [4.767, 7.751, 9.935], [2.041, 9.705, 13.051], [8.092, 7.309, 8.544], [8.446, 1.686, 9.842], [3.52, 0.655, 11.404], [6.992, 3.128, 11.387], [3.715, 9.208, 7.802], [8.031, 3.536, 12.552], [10.48, 6.753, 9.392], [5.203, 6.975, 6.16], [7.717, 5.039, 13.105], [8.313, 3.641, 8.129], [8.733, 10.378, 14.24], [8.892, 8.713, 14.341], [0.012, 2.103, 8.154], [9.553, 4.475, 9.749], [4.516, 6.73, 7.6], [3.172, 1.799, 6.28], [5.078, 5.465, 5.535], [3.427, 1.845, 7.891], [0.147, 1.981, 13.799], [9.593, 3.522, 12.069], [3.462, 0.288, 5.724], [4.916, 3.97, 7.847], [4.307, 0.164, 13.87], [6.524, 0.466, 11.345], [9.313, 2.744, 9.022], [2.477, 5.694, 12.869], [0.502, 9.185, 8.462], [0.925, 1.839, 20.007], [4.271, 4.29, 24.706], [1.795, 2.535, 26.464], [4.604, 6.04, 26.518], [9.854, 2.532, 26.519], [1.795, 6.037, 26.465], [3.274, 0.765, 21.168], [9.317, 6.064, 20.902], [3.161, 9.537, 24.991], [7.044, 9.538, 26.463], [5.749, 7.786, 26.093], [0.497, 4.282, 26.094], [4.271, 0.788, 24.707], [1.744, 7.787, 24.505], [0.496, 7.783, 26.092], [5.576, 6.014, 22.763], [8.187, 2.569, 22.795], [0.5, 0.783, 26.094], [8.412, 9.536, 24.991], [8.114, 6.065, 22.74], [5.734, 3.316, 14.713], [9.524, 0.784, 24.706], [4.136, 5.958, 21.276], [6.994, 7.783, 24.505], [0.087, 4.406, 20.749], [1.795, 9.535, 26.464], [0.38, 9.797, 22.227], [7.045, 6.038, 26.465], [5.908, 1.333, 20.451], [2.824, 9.45, 22.877], [6.891, 0.856, 22.296], [0.385, 2.455, 22.463], [2.785, 7.605, 20.957], [1.404, 7.759, 22.384], [1.44, 4.323, 22.363], [3.16, 6.039, 24.991], [5.746, 0.786, 26.093], [4.603, 9.536, 26.518], [7.042, 2.535, 26.463], [3.994, 9.272, 21.027], [9.28, 9.396, 21.057], [9.854, 6.034, 26.516], [1.744, 4.286, 24.508], [2.911, 2.593, 22.889], [8.41, 2.533, 24.992], [8.411, 6.034, 24.991], [4.601, 2.539, 26.519], [0.042, 7.764, 20.829], [5.366, 4.319, 20.913], [0.315, 6.041, 22.595], [9.521, 4.282, 24.707], [4.484, 9.667, 19.152], [3.161, 2.538, 24.991], [6.994, 0.785, 24.507], [4.716, 0.412, 16.701], [5.746, 4.287, 26.094], [8.199, 7.954, 17.792], [6.991, 4.288, 24.508], [7.978, 7.874, 20.87], [1.744, 0.788, 24.506], [9.522, 7.785, 24.704], [6.669, 7.791, 22.388], [9.302, 1.689, 15.997], [2.842, 5.99, 22.888], [4.237, 2.614, 21.223], [2.861, 4.231, 20.937], [4.272, 7.788, 24.704], [9.854, 9.534, 26.518], [1.721, 0.824, 22.434], [3.725, 2.312, 19.03], [6.764, 4.32, 22.403], [8.145, 9.548, 22.824], [0.974, 8.773, 18.414], [8.538, 0.8, 20.861], [5.28, 7.63, 20.906], [6.366, 6.947, 17.361], [8.292, 4.264, 16.484], [8.895, 6.492, 18.886], [3.558, 5.301, 14.059], [8.858, 8.245, 15.899], [9.128, 2.72, 18.666], [3.67, 8.514, 15.706], [4.113, 3.585, 14.439], [4.722, 9.775, 15.403], [5.651, 2.487, 22.694], [9.421, 2.731, 21.043], [5.638, 9.701, 22.265], [1.671, 1.378, 17.372], [1.919, 9.674, 19.518], [3.781, 2.869, 12.785], [1.978, 2.374, 18.682], [6.362, 4.381, 18.419], [1.548, 3.913, 18.189], [5.357, 5.56, 17.782], [1.262, 9.313, 16.852], [7.195, 9.595, 18.355], [8.368, 2.73, 17.137], [8.085, 4.278, 20.852], [6.258, 9.131, 15.273], [4.533, 4.908, 16.435], [6.815, 2.0, 17.287], [1.369, 7.144, 18.402], [3.112, 2.749, 15.48], [9.716, 9.182, 18.77], [5.807, 0.414, 18.664]]}, "structure_after_r2SCAN": {"cell_angstrom": [10.5, 10.5, 32.0], "elements": "Si Si O O O O Si Si O Si Si Si O O Si O O O O O Si Si Si O Si Si O O Si Si O Si O O O O O Si Si O O O O O O O O O O O Si O Si O O O Si O O O Si O O O O O O O O Si Si O O O O O O O O Hf Hf O Hf Hf O O Hf O O Hf Hf O O O Hf O O O O O O O Hf O O Hf Hf Hf Hf O O Hf Hf O O O Hf Hf O O O O O O Hf O O Hf Hf O O O O Hf O O Hf O O O Hf O Hf O Tc O O O O O O O O O Tc Tc O Zr O O O O Tc O O Tc O O Tc O O O O O O O Zr", "tags": "010100010111011111010101011000001110111100011011101101011010000110011010122222112222222112211212121211111112222112212221112122121212211111221111111111111111111111111111111111111", "positions_angstrom": [[0.085, 1.847, 6.552], [0.971, 8.035, 9.509], [5.733, 1.923, 9.215], [1.403, 2.494, 11.485], [9.48, 2.924, 5.921], [9.494, 8.159, 6.492], [8.336, 3.964, 6.548], [1.093, 8.572, 12.649], [6.788, 7.422, 6.263], [3.011, 2.348, 11.392], [6.843, 1.774, 10.477], [3.471, 10.144, 12.485], [6.843, 3.628, 5.974], [3.355, 6.221, 11.55], [4.55, 7.358, 11.428], [3.579, 3.184, 10.149], [5.87, 6.748, 12.071], [10.193, 8.65, 13.364], [8.656, 5.58, 6.444], [7.822, 7.852, 13.371], [0.212, 9.227, 6.843], [0.474, 3.263, 12.574], [4.4, 2.756, 8.82], [8.012, 2.521, 13.717], [8.275, 7.118, 6.924], [9.035, 6.099, 9.64], [1.09, 8.616, 11.028], [4.267, 8.167, 5.481], [3.259, 9.254, 6.231], [3.869, 7.798, 8.6], [1.657, 8.867, 6.12], [5.261, 3.991, 6.234], [4.16, 6.215, 18.688], [8.306, 6.491, 11.044], [1.706, 7.195, 13.252], [4.216, 2.88, 5.609], [4.147, 8.727, 12.208], [9.177, 1.535, 14.25], [7.444, 6.599, 12.406], [1.377, 4.602, 12.902], [1.594, 2.156, 6.003], [10.28, 0.24, 6.356], [2.362, 7.375, 9.027], [4.784, 7.818, 9.914], [2.0, 9.851, 13.079], [8.092, 7.309, 8.544], [8.442, 1.716, 9.879], [3.405, 0.78, 11.344], [6.972, 3.227, 11.342], [3.715, 9.208, 7.802], [7.969, 3.665, 12.533], [10.464, 6.814, 9.541], [5.203, 6.975, 6.16], [7.584, 5.131, 13.128], [8.313, 3.641, 8.129], [8.736, 10.502, 14.12], [8.842, 8.836, 14.211], [0.012, 2.103, 8.154], [9.588, 4.493, 9.708], [4.516, 6.73, 7.6], [3.172, 1.799, 6.28], [5.078, 5.465, 5.535], [3.427, 1.845, 7.891], [0.12, 2.121, 13.722], [9.536, 3.738, 12.086], [3.462, 0.288, 5.724], [4.916, 3.97, 7.847], [4.294, 0.326, 13.755], [6.48, 0.579, 11.411], [9.313, 2.744, 9.022], [2.432, 5.845, 12.84], [0.502, 9.185, 8.462], [0.862, 2.142, 19.724], [4.205, 4.615, 24.433], [1.728, 2.859, 26.191], [4.537, 6.364, 26.245], [9.787, 2.857, 26.245], [1.728, 6.362, 26.191], [3.201, 1.08, 20.89], [9.274, 6.362, 20.663], [3.094, 9.861, 24.718], [6.977, 9.863, 26.189], [5.682, 8.11, 25.819], [0.43, 4.607, 25.82], [4.204, 1.112, 24.434], [1.677, 8.112, 24.232], [0.43, 8.108, 25.819], [5.517, 6.333, 22.481], [8.125, 2.874, 22.527], [0.433, 1.108, 25.82], [8.345, 9.86, 24.718], [8.054, 6.406, 22.458], [5.688, 3.314, 14.611], [9.457, 1.109, 24.433], [4.08, 6.278, 21.006], [6.927, 8.108, 24.232], [0.033, 4.713, 20.486], [1.728, 9.86, 26.191], [0.333, 10.13, 21.925], [6.979, 6.363, 26.192], [5.84, 1.653, 20.222], [2.765, 9.77, 22.598], [6.836, 1.176, 22.043], [0.33, 2.768, 22.195], [2.729, 7.935, 20.678], [1.347, 8.082, 22.107], [1.388, 4.643, 22.093], [3.093, 6.364, 24.718], [5.68, 1.11, 25.82], [4.536, 9.86, 26.244], [6.975, 2.86, 26.19], [3.947, 9.587, 20.787], [9.219, 9.72, 20.782], [9.788, 6.358, 26.242], [1.677, 4.611, 24.235], [2.849, 2.917, 22.612], [8.344, 2.858, 24.719], [8.344, 6.359, 24.717], [4.534, 2.864, 26.246], [-0.028, 8.081, 20.565], [5.308, 4.628, 20.642], [0.26, 6.358, 22.322], [9.455, 4.606, 24.434], [4.405, 9.986, 18.898], [3.094, 2.863, 24.718], [6.927, 1.11, 24.233], [4.684, 0.75, 16.494], [5.679, 4.612, 25.821], [8.112, 8.223, 17.641], [6.924, 4.612, 24.235], [7.904, 8.209, 20.547], [1.677, 1.113, 24.233], [9.455, 8.11, 24.43], [6.624, 8.104, 22.103], [9.261, 1.822, 15.913], [2.784, 6.313, 22.604], [4.174, 2.931, 20.971], [2.801, 4.546, 20.656], [4.206, 8.113, 24.431], [9.787, 9.858, 26.244], [1.662, 1.146, 22.173], [3.656, 2.606, 18.747], [6.698, 4.632, 22.137], [8.099, 9.861, 22.537], [0.898, 9.039, 18.074], [8.475, 1.121, 20.56], [5.227, 7.943, 20.62], [6.28, 7.199, 17.07], [8.288, 4.464, 16.172], [8.808, 6.729, 18.643], [3.581, 5.45, 13.963], [8.828, 8.391, 15.764], [9.122, 3.093, 18.432], [3.778, 8.716, 15.681], [4.094, 3.737, 14.388], [4.756, 10.013, 15.302], [5.583, 2.805, 22.437], [9.368, 3.04, 20.8], [5.587, 10.011, 22.01], [1.605, 1.564, 17.129], [1.837, 9.972, 19.142], [3.701, 3.004, 12.754], [1.911, 2.628, 18.386], [6.398, 4.715, 18.236], [1.47, 4.144, 17.828], [5.34, 5.792, 17.527], [1.154, 9.529, 16.486], [7.087, 9.902, 18.108], [8.342, 2.984, 16.931], [8.032, 4.582, 20.603], [6.324, 9.455, 15.18], [4.58, 5.021, 16.184], [6.771, 2.329, 17.126], [1.312, 7.417, 18.135], [3.069, 2.927, 15.417], [9.646, 9.455, 18.486], [5.731, 0.738, 18.455]]}, "run_times": ["melt and quench of 2 cells with the learned potential PET-MAD, 64 runs (177 atoms): 2,389 to 5,946 s each on 4 vCPUs (AMD EPYC, Intel Xeon).", "r²SCAN relaxation, 128 runs (177 atoms): 175 to 1,146 s each on 16 vCPUs (AMD EPYC, Intel Xeon).", "HSE06 single point, 2 runs (177 atoms): 829 to 1,433 s each on 16 vCPUs (AMD EPYC, Intel Xeon)."]}